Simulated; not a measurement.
{"formula": "BaH2SiP4O14", "space_group": "P-1", "property": "band gap under pressure", "method": {"name": "r²SCAN, from cells of slightly less and more volume with the shape and atoms relaxed, at 0 K", "program": "dft", "known_error": "In our tests of r²SCAN on nine mostly stiff crystals without moments, the gap's dE/d ln V was on average 1.0 eV from the measured one and its dE/dP 7 meV per GPa, though a soft crystal's error per GPa can be many times that."}, "notes": ["The remaining notes are on the crystal's structure and ground state.", "The gap in r²SCAN is typically 20 to 30% too narrow, by our tests."], "values": {"gap_slope_with_pressure_meV_per_GPa": 69.7, "gap_slope_with_log_volume_eV": -3.55, "least_direct_gap_slope_with_log_volume_eV": -3.55, "hydrostatic_bulk_modulus_GPa": 51.0}, "structure": {"cell": {"a": 4.614, "b": 6.613, "c": 9.024, "alpha": 75.14, "beta": 85.55, "gamma": 75.82}, "sites": [["Ba", "1a", 0, 0, 0], ["H", "2i", 0.4582, 0.4583, 0.1693], ["Si", "1b", 0, 0, 0.5], ["P", "2i", 0.0954, 0.5614, 0.7376], ["P", "2i", 0.4138, 0.1687, 0.6651], ["O", "2i", 0.0736, 0.2285, 0.3642], ["O", "2i", 0.1137, 0.5613, 0.1658], ["O", "2i", 0.1491, 0.0743, 0.6483], ["O", "2i", 0.2884, 0.4258, 0.6267], ["O", "2i", 0.3206, 0.6118, 0.8349], ["O", "2i", 0.3542, 0.8524, 0.4616], ["O", "2i", 0.4871, 0.9093, 0.172]], "relaxed_in": "r²SCAN", "starting_structure": "a measured one from the Crystallography Open Database"}, "ground_state": {"method": "r²SCAN", "program": "dft", "energy_above_hull_meV_per_atom": 0, "band_gap_eV": 6.67, "magnetic_order": "none"}, "notes_on_the_results": {"notes": ["With 2% less and more volume (steps of 0.02 in ln V), and the shape and atoms relaxed, the pressure changes by +1.09 and −0.95 GPa, which is a bulk modulus of 51.0 GPa. Each 1% of volume changes a by 0.26%, b by 0.21% and c by 0.66%, and the angles too.", "The r²SCAN gap changes by +72 meV when squeezed and by −70 meV when stretched, so dE/d ln V is −3.55 eV and dE/dP is 69.7 meV per GPa.", "The gap stays direct, so the least direct gap has nearly the same slope."]}, "run_times": {"this_property": ["r²SCAN relaxation in a fixed cell, 11 runs (22 atoms, 160 k-points): from 27 s (5 steps) to 44 s (8 steps) on 16 vCPUs (AMD EPYC), summing to 6.4 min.", "r²SCAN single point with band energies, 3 runs (22 atoms, 40 k-points): from 12 s (bands at 64 k-points) to 14 s (bands at 88 k-points) on 16 vCPUs (AMD EPYC), summing to 39 s.", "Together these used 1.9 vCPU-hours."]}}